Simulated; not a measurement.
{"formula": "Y3Pt4In4", "space_group": "Immm", "property": "plasma frequency and Fermi velocity", "method": {"name": "r²SCAN", "program": "The DFT code and BoltzTraP2 26.3.1", "known_error": "In our tests on 28 metals, its plasma frequencies missed the measured ones by 13% in the median and were mostly too high, most of all in the magnets Fe and FeSn, at 1.7 and 2.6 times the measured."}, "notes": ["BoltzTraP2 interpolated the bands from 1151 irreducible k-points. The sums over the Fermi surface are at 300 K, without spin–orbit coupling. The plasma frequency is Drude's, unscreened. All electrons are taken to have one mean free path λ, which isn't calculated. Correlations that make electrons heavier are left out."], "values": {"plasma_frequency_eV": 3.78, "rms_fermi_velocity_1e5_m_per_s": 4.67, "resistivity_times_mean_free_path_1e-16_ohm_m2": 18.1, "lowest_plasma_frequency_eV": 2.86, "highest_plasma_frequency_eV": 4.77, "resistivity_times_mean_free_path_along_best_axis_1e-16_ohm_m2": 11.1, "resistivity_times_mean_free_path_along_worst_axis_1e-16_ohm_m2": 28.9}, "structure": {"cell": {"a": 3.84, "b": 7.951, "c": 15.63}, "sites": [["Y", "2a", 0, 0, 0], ["Y", "4j", 0.5, 0, 0.3898], ["Pt", "4h", 0, 0.2004, 0.5], ["Pt", "4i", 0, 0, 0.2397], ["In", "8l", 0, 0.3039, 0.3322]], "relaxed_in": "r²SCAN", "starting_structure": "a calculated one from the Alexandria database"}, "ground_state": {"method": "r²SCAN", "program": "dft", "energy_above_hull_meV_per_atom": 60, "magnetic_order": "none"}, "notes_on_the_results": {"notes": ["The plasma frequency is 4.77 eV along a, 3.45 along c and 2.86 along b, with a root mean square of 3.78. On their own k-mesh, these sums have 0.54 states per eV and atom at the Fermi level.", "The resistivity times λ is 11.1 × 10⁻¹⁶ Ω m² along a, 23.9 along c and 28.9 along b, with a harmonic mean of 18.1."]}, "run_times": {"this_property": ["r²SCAN single point with band energies, 7 runs (11 atoms, 192 k-points): from 8 s (bands at 60 k-points) to 39 s (bands at 1,151 k-points) on 16 vCPUs (AMD EPYC), summing to 2.4 min.", "BoltzTraP2, band interpolation and Boltzmann transport, 4 runs (11 atoms): from 5 s (7 bands, 60 irreducible k-points) to 10 s (8 bands, 1,151 irreducible k-points) on 4 vCPUs (AMD EPYC), summing to 30 s.", "Together these used 41 vCPU-minutes."]}}